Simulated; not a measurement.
{"formula": "Ca2Rh3As", "space_group": "R-3m", "property": "Bader charges", "method": {"name": "r²SCAN, with Bader's analysis of the density", "program": "our DFT code", "known_error": "In our tests on over 100 crystals, our DFT code's and VASP's mean charges of an element differed by 0.01 e in the median, and by about 0.3 e at most, in perchlorates, where our DFT code's match a calculation with all the electrons."}, "notes": ["A Bader charge is not an oxidation state: in a salt it's usually smaller, and in an alloy it also counts how the atoms share the space.", "Our own script averages the atoms' charges, and gives any maximum of the density on a bond between two like atoms of a non-metal or metalloid to those atoms.", "Electrons between the atoms, as in an electride, count as an atom's unless the density has a maximum there."], "structure": {"cell": {"a": 5.523, "c": 11.922}, "sites": [["Ca", "6c", 0, 0, 0.3725], ["Rh", "9d", 0.5, 0, 0.5], ["As", "3a", 0, 0, 0]], "relaxed_in": "r²SCAN", "starting_structure": "a calculated one from the Alexandria database"}, "values": {"mean_charges_e": {"Ca": 1.32, "Rh": -0.72, "As": -0.48}, "mean_basin_volumes_Å3": {"Ca": 12.7, "Rh": 20.4, "As": 18.6}}, "ground_state": {"method": "r²SCAN", "program": "our DFT code", "energy_above_hull_meV_per_atom": 0, "magnetic_order": "none"}, "run_times": {"this_property": ["Our DFT code, r²SCAN single point with Bader charges (6 atoms, 10×10×10 k-mesh): 15 s on 4 vCPUs (AMD EPYC)."]}}